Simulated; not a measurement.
{"series": "Wet etching of Al(OH)₂(H₂O)–NHAl(OH)₂(H₂O), with 3 further water molecules", "what_changes": "the etchant", "about": "These values are gathered from the members' own records, and the series may have further members that aren't given here. A pair of members is compared in the methods that have both. The methods disagree on it if two put it in opposite orders, each by more than any stated margin, and it's otherwise too close to tell if one is within that margin. Signs are counted likewise. A percentage is null where the mean size is within the margin. Agreement between methods doesn't show that they're right.", "quantities": [{"quantity": "the free-energy barrier at 25 °C, in kJ/mol, as the largest rise from the separate reactants, their complex or an intermediate", "methods_and_checks": ["Each cluster is a free molecule, whose name gives the bond that breaks after a dash, or as atoms 1 and 2 of its SMILES, and one step's rate isn't a film's etch rate. The functionals' values are def2-TZVPD single points by PySCF 2.15.1, in SMD water unless another continuum is named, on B3LYP-D4's structures, which a learned potential proposed, and with B3LYP-D4's vibrations. Any CCSD(T) is Psi4 1.11's DLPNO, with MP2's correction to the basis limit and ωB97M-V's solvation. The separate reactants are the cluster alone, and the etchant with its waters, each at 1 mol/L but for water, which is pure. Every method's barrier is along the path whose top is the lowest found by ωB97M-V, though it may start from a minimum beside that path, and every method's highest free energy is on that same path, which needn't be the lowest by the other methods. These calculations missed their check against measurements. ωB97M-V's barriers are 13 kJ/mol (17%) off on average for molecules in water, and order 49 of 53 clearly different pairs rightly, but its differences are about as far off as the measured ones are large. Against films' etch rates it's 27 kJ/mol (30%) off for Si, Ge and their compounds, and 44 (54%) too low for metals' oxides. It orders only 24 of 35 clear pairs of films rightly, and wrongly makes nitride faster than silica in dilute HF, and Ge slower than Si in H₂O₂.", "A metal starts with at most four neighbours here, fewer than it has in many solids, and so may react far more easily than its film. Its levels include its uptake of water, which is taken to be fast, so they aren't like for like with a nonmetal's. It can take up only the case's own few waters, which it shares with any second metal, so it may still have too few.", {"for": ["OH⁻", "H₃O⁺ (hydrolysis)", "water, helped by NH₃"], "about": "Water's own path also runs in such a bath, so a barrier above water's doesn't mean that this etchant slows the step."}, {"for": ["two HF", "HF with H₃O⁺", "HF₂⁻ with NH₄⁺", "H₂SO₄", "HCl", "HBr"], "about": "The etchant's parts start together, and the cost of bringing them together from a dilute bath is left out."}], "members": [{"member": "water", "note": "Hydrolysis. The cluster's form has NH₂(Al)(Al) and OH(Al) in place of the named form's NH(Al)(Al) and OH₂(Al), since none was found that is clearly lower by ωB97M-V.", "ωB97M-V": 56.2, "PBE0-D3(BJ)": 50.9, "r²SCAN-D4": 51.2, "LC-ωPBE-D3(BJ)": 59.1, "CCSD(T)": 59.7, "ωB97M-V in C-PCM": 49.3}, {"member": "OH⁻", "note": "Hydrolysis. The cluster's form has NH₂(Al)(Al) and OH(Al) in place of the named form's NH(Al)(Al) and OH₂(Al), since none was found that is clearly lower by ωB97M-V.", "ωB97M-V": 49.5, "PBE0-D3(BJ)": 52.2, "r²SCAN-D4": 46.0, "LC-ωPBE-D3(BJ)": 54.8, "CCSD(T)": 53.8, "ωB97M-V in C-PCM": 38.7}, {"member": "H₃O⁺ (hydrolysis)", "note": "Hydrolysis. The cluster's form has NH₂(Al)(Al) and OH(Al) in place of the named form's NH(Al)(Al) and OH₂(Al), since none was found that is clearly lower by ωB97M-V.", "ωB97M-V": 62.0, "PBE0-D3(BJ)": 57.2, "r²SCAN-D4": 58.7, "LC-ωPBE-D3(BJ)": 64.6, "CCSD(T)": 64.3, "ωB97M-V in C-PCM": 52.5}, {"member": "F⁻", "note": "Binding first. The cluster's form has NH₂(Al)(Al) and OH(Al) in place of the named form's NH(Al)(Al) and OH₂(Al), since none was found that is clearly lower by ωB97M-V.", "ωB97M-V": 51.5, "PBE0-D3(BJ)": 55.1, "r²SCAN-D4": 49.3, "LC-ωPBE-D3(BJ)": 56.1, "CCSD(T)": 55.0, "ωB97M-V in C-PCM": 41.5}, {"member": "HF₂⁻", "note": "Binding first. The cluster's form has NH₂(Al)(Al) and OH(Al) in place of the named form's NH(Al)(Al) and OH₂(Al), since none was found that is clearly lower by ωB97M-V.", "ωB97M-V": 42.8, "PBE0-D3(BJ)": 40.6, "r²SCAN-D4": 42.6, "LC-ωPBE-D3(BJ)": 46.0, "CCSD(T)": 40.5, "ωB97M-V in C-PCM": 33.3}, {"member": "two HF", "note": "Binding first. Its zero leaves out the coming together of HF and HF from a dilute bath, whose free energy is +4 kJ/mol by ωB97M-V at 1 mol/L, from three waters round each. The cluster's form has NH₂(Al)(Al) and OH(Al) in place of the named form's NH(Al)(Al) and OH₂(Al), since none was found that is clearly lower by ωB97M-V. Its record lists a doubt.", "ωB97M-V": 58.7, "PBE0-D3(BJ)": 53.5, "r²SCAN-D4": 53.5, "LC-ωPBE-D3(BJ)": 59.3, "ωB97M-V in C-PCM": 55.3}, {"member": "HF with H₃O⁺", "note": "Binding first. Its zero leaves out the coming together of HF and H₃O⁺ from a dilute bath, whose free energy is +21 kJ/mol by ωB97M-V at 1 mol/L, from three waters round each. The cluster's form has NH₂(Al)(Al) and OH(Al) in place of the named form's NH(Al)(Al) and OH₂(Al), since none was found that is clearly lower by ωB97M-V.", "ωB97M-V": 77.0, "PBE0-D3(BJ)": 73.6, "r²SCAN-D4": 72.0, "LC-ωPBE-D3(BJ)": 80.8, "CCSD(T)": 76.5, "ωB97M-V in C-PCM": 78.3}, {"member": "HF₂⁻ with NH₄⁺", "note": "Binding first. Its zero leaves out the coming together of HF₂⁻ and NH₄⁺ from a dilute bath, whose free energy is +11 kJ/mol by ωB97M-V at 1 mol/L, from three waters round each. The cluster's form has NH₂(Al)(Al) and OH(Al) in place of the named form's NH(Al)(Al) and OH₂(Al), since none was found that is clearly lower by ωB97M-V.", "ωB97M-V": 43.8, "PBE0-D3(BJ)": 52.0, "r²SCAN-D4": 43.0, "LC-ωPBE-D3(BJ)": 50.0, "ωB97M-V in C-PCM": 38.0}, {"member": "H₃PO₄", "note": "Binding first. The cluster's form has NH₂(Al)(Al) and OH(Al) in place of the named form's NH(Al)(Al) and OH₂(Al), since none was found that is clearly lower by ωB97M-V.", "ωB97M-V": 58.4, "PBE0-D3(BJ)": 50.1, "r²SCAN-D4": 53.8, "LC-ωPBE-D3(BJ)": 60.7, "ωB97M-V in C-PCM": 60.0}, {"member": "H₂PO₄⁻", "note": "Binding first. The cluster's form has NH₂(Al)(Al) and OH(Al) in place of the named form's NH(Al)(Al) and OH₂(Al), since none was found that is clearly lower by ωB97M-V.", "ωB97M-V": 44.0, "PBE0-D3(BJ)": 43.4, "r²SCAN-D4": 42.1, "LC-ωPBE-D3(BJ)": 49.4, "ωB97M-V in C-PCM": 33.1}, {"member": "H₂SO₄", "note": "Binding first. Its zero leaves out the coming together of HSO₄⁻ and H₃O⁺ from a dilute bath, whose free energy is +21 kJ/mol by ωB97M-V at 1 mol/L, from three waters round each. The cluster's form has NH₂(Al)(Al) and OH(Al) in place of the named form's NH(Al)(Al) and OH₂(Al), since none was found that is clearly lower by ωB97M-V.", "ωB97M-V": 76.4, "PBE0-D3(BJ)": 66.2, "r²SCAN-D4": 64.8, "LC-ωPBE-D3(BJ)": 74.7, "ωB97M-V in C-PCM": 82.2}, {"member": "HCl", "note": "Direct. Its zero leaves out the coming together of Cl⁻ and H₃O⁺ from a dilute bath, whose free energy is +22 kJ/mol by ωB97M-V at 1 mol/L, from three waters round each. The cluster's form has NH₂(Al)(Al) and OH(Al) in place of the named form's NH(Al)(Al) and OH₂(Al), since none was found that is clearly lower by ωB97M-V.", "ωB97M-V": 61.8, "PBE0-D3(BJ)": 58.5, "r²SCAN-D4": 58.6, "LC-ωPBE-D3(BJ)": 61.8, "CCSD(T)": 62.0, "ωB97M-V in C-PCM": 54.6}, {"member": "HBr", "note": "Binding first. Its zero leaves out the coming together of Br⁻ and H₃O⁺ from a dilute bath, whose free energy is +25 kJ/mol by ωB97M-V at 1 mol/L, from three waters round each. The cluster's form has NH₂(Al)(Al) and OH(Al) in place of the named form's NH(Al)(Al) and OH₂(Al), since none was found that is clearly lower by ωB97M-V.", "ωB97M-V": 78.0, "LC-ωPBE-D3(BJ)": 79.1, "ωB97M-V in C-PCM": 81.2}, {"member": "Cl⁻", "note": "Binding first. The cluster's form has NH₂(Al)(Al) and OH(Al) in place of the named form's NH(Al)(Al) and OH₂(Al), since none was found that is clearly lower by ωB97M-V.", "ωB97M-V": 64.0, "PBE0-D3(BJ)": 61.1, "r²SCAN-D4": 55.4, "LC-ωPBE-D3(BJ)": 69.7, "ωB97M-V in C-PCM": 43.6}, {"member": "NH₃", "note": "Binding first. The cluster's form has NH₂(Al)(Al) and OH(Al) in place of the named form's NH(Al)(Al) and OH₂(Al), since none was found that is clearly lower by ωB97M-V.", "ωB97M-V": 60.2, "PBE0-D3(BJ)": 64.4, "r²SCAN-D4": 59.1, "LC-ωPBE-D3(BJ)": 65.3, "ωB97M-V in C-PCM": 53.5}, {"member": "water, helped by NH₃", "note": "Hydrolysis. The cluster's form has NH₂(Al)(Al) and OH(Al) in place of the named form's NH(Al)(Al) and OH₂(Al), since none was found that is clearly lower by ωB97M-V.", "ωB97M-V": 47.0, "PBE0-D3(BJ)": 50.1, "r²SCAN-D4": 42.6, "LC-ωPBE-D3(BJ)": 52.2, "ωB97M-V in C-PCM": 36.1}, {"member": "NH₂OH, by its O", "note": "Binding first. The cluster's form has NH₂(Al)(Al) and OH(Al) in place of the named form's NH(Al)(Al) and OH₂(Al), since none was found that is clearly lower by ωB97M-V.", "ωB97M-V": 59.7, "PBE0-D3(BJ)": 65.9, "r²SCAN-D4": 60.7, "LC-ωPBE-D3(BJ)": 67.0, "ωB97M-V in C-PCM": 55.9}, {"member": "HO₂⁻, keeping its O–O bond", "note": "Binding first. The cluster's form has NH₂(Al)(Al) and OH(Al) in place of the named form's NH(Al)(Al) and OH₂(Al), since none was found that is clearly lower by ωB97M-V.", "ωB97M-V": 65.3, "PBE0-D3(BJ)": 70.7, "r²SCAN-D4": 62.3, "LC-ωPBE-D3(BJ)": 72.1, "ωB97M-V in C-PCM": 59.9}, {"member": "H₂O₂, keeping its O–O bond", "note": "Binding first. The cluster's form has NH₂(Al)(Al) and OH(Al) in place of the named form's NH(Al)(Al) and OH₂(Al), since none was found that is clearly lower by ωB97M-V.", "ωB97M-V": 67.3, "PBE0-D3(BJ)": 67.6, "r²SCAN-D4": 64.9, "LC-ωPBE-D3(BJ)": 73.9, "CCSD(T)": 67.8, "ωB97M-V in C-PCM": 63.0}, {"member": "acetic acid", "note": "Binding first. The cluster's form has NH₂(Al)(Al) and OH(Al) in place of the named form's NH(Al)(Al) and OH₂(Al), since none was found that is clearly lower by ωB97M-V. Its record lists a doubt.", "ωB97M-V": 48.5, "PBE0-D3(BJ)": 48.3, "r²SCAN-D4": 48.7, "LC-ωPBE-D3(BJ)": 53.3, "ωB97M-V in C-PCM": 52.1}, {"member": "oxalic acid", "note": "Binding first. The cluster's form has NH₂(Al)(Al) and OH(Al) in place of the named form's NH(Al)(Al) and OH₂(Al), since none was found that is clearly lower by ωB97M-V.", "ωB97M-V": 72.4, "PBE0-D3(BJ)": 76.6, "r²SCAN-D4": 68.5, "LC-ωPBE-D3(BJ)": 76.9, "ωB97M-V in C-PCM": 70.3}]}, {"quantity": "the path's highest free energy above the separate reactants at 25 °C, in kJ/mol", "methods_and_checks": ["Each cluster is a free molecule, whose name gives the bond that breaks after a dash, or as atoms 1 and 2 of its SMILES, and one step's rate isn't a film's etch rate. The functionals' values are def2-TZVPD single points by PySCF 2.15.1, in SMD water unless another continuum is named, on B3LYP-D4's structures, which a learned potential proposed, and with B3LYP-D4's vibrations. Any CCSD(T) is Psi4 1.11's DLPNO, with MP2's correction to the basis limit and ωB97M-V's solvation. The separate reactants are the cluster alone, and the etchant with its waters, each at 1 mol/L but for water, which is pure. Every method's barrier is along the path whose top is the lowest found by ωB97M-V, though it may start from a minimum beside that path, and every method's highest free energy is on that same path, which needn't be the lowest by the other methods. These calculations missed their check against measurements. ωB97M-V's barriers are 13 kJ/mol (17%) off on average for molecules in water, and order 49 of 53 clearly different pairs rightly, but its differences are about as far off as the measured ones are large. Against films' etch rates it's 27 kJ/mol (30%) off for Si, Ge and their compounds, and 44 (54%) too low for metals' oxides. It orders only 24 of 35 clear pairs of films rightly, and wrongly makes nitride faster than silica in dilute HF, and Ge slower than Si in H₂O₂.", "A metal starts with at most four neighbours here, fewer than it has in many solids, and so may react far more easily than its film. Its levels include its uptake of water, which is taken to be fast, so they aren't like for like with a nonmetal's. It can take up only the case's own few waters, which it shares with any second metal, so it may still have too few.", {"for": ["OH⁻", "H₃O⁺ (hydrolysis)", "water, helped by NH₃"], "about": "Water's own path also runs in such a bath, so a barrier above water's doesn't mean that this etchant slows the step."}, {"for": ["two HF", "HF with H₃O⁺", "HF₂⁻ with NH₄⁺", "H₂SO₄", "HCl", "HBr"], "about": "The etchant's parts start together, and the cost of bringing them together from a dilute bath is left out."}], "members": [{"member": "water", "ωB97M-V": 43.1, "PBE0-D3(BJ)": 39.9, "r²SCAN-D4": 32.9, "LC-ωPBE-D3(BJ)": 48.2, "CCSD(T)": 50.9, "ωB97M-V in C-PCM": 29.6}, {"member": "OH⁻", "ωB97M-V": -7.0, "PBE0-D3(BJ)": -2.7, "r²SCAN-D4": -10.5, "LC-ωPBE-D3(BJ)": 5.5, "CCSD(T)": -3.5, "ωB97M-V in C-PCM": -28.0}, {"member": "H₃O⁺ (hydrolysis)", "ωB97M-V": 33.4, "PBE0-D3(BJ)": 29.4, "r²SCAN-D4": 24.8, "LC-ωPBE-D3(BJ)": 40.2, "CCSD(T)": 38.6, "ωB97M-V in C-PCM": 18.9}, {"member": "F⁻", "ωB97M-V": 28.1, "PBE0-D3(BJ)": 25.2, "r²SCAN-D4": 12.6, "LC-ωPBE-D3(BJ)": 35.3, "CCSD(T)": 37.0, "ωB97M-V in C-PCM": 17.7}, {"member": "HF₂⁻", "ωB97M-V": 24.1, "PBE0-D3(BJ)": 32.8, "r²SCAN-D4": 11.7, "LC-ωPBE-D3(BJ)": 29.8, "CCSD(T)": 38.5, "ωB97M-V in C-PCM": 12.4}, {"member": "two HF", "ωB97M-V": -21.2, "PBE0-D3(BJ)": -12.0, "r²SCAN-D4": -30.8, "LC-ωPBE-D3(BJ)": -20.5, "ωB97M-V in C-PCM": -25.1}, {"member": "HF with H₃O⁺", "ωB97M-V": -30.3, "PBE0-D3(BJ)": -20.0, "r²SCAN-D4": -30.5, "LC-ωPBE-D3(BJ)": -18.0, "CCSD(T)": -30.0, "ωB97M-V in C-PCM": -41.7}, {"member": "HF₂⁻ with NH₄⁺", "ωB97M-V": -3.2, "PBE0-D3(BJ)": 6.9, "r²SCAN-D4": -12.4, "LC-ωPBE-D3(BJ)": 1.0, "ωB97M-V in C-PCM": -5.8}, {"member": "H₃PO₄", "ωB97M-V": -3.1, "PBE0-D3(BJ)": -6.2, "r²SCAN-D4": -15.2, "LC-ωPBE-D3(BJ)": -1.3, "ωB97M-V in C-PCM": -14.6}, {"member": "H₂PO₄⁻", "ωB97M-V": 3.1, "PBE0-D3(BJ)": 1.3, "r²SCAN-D4": -6.8, "LC-ωPBE-D3(BJ)": 6.6, "ωB97M-V in C-PCM": -12.2}, {"member": "H₂SO₄", "ωB97M-V": -21.8, "PBE0-D3(BJ)": -20.7, "r²SCAN-D4": -30.7, "LC-ωPBE-D3(BJ)": -19.7, "ωB97M-V in C-PCM": -36.8}, {"member": "HCl", "ωB97M-V": 13.2, "PBE0-D3(BJ)": 22.5, "r²SCAN-D4": 15.9, "LC-ωPBE-D3(BJ)": 18.9, "CCSD(T)": 14.0, "ωB97M-V in C-PCM": -6.6}, {"member": "HBr", "ωB97M-V": 29.5, "r²SCAN-D4": 31.6, "LC-ωPBE-D3(BJ)": 35.2, "ωB97M-V in C-PCM": 15.5}, {"member": "Cl⁻", "ωB97M-V": 64.0, "PBE0-D3(BJ)": 61.1, "r²SCAN-D4": 55.2, "LC-ωPBE-D3(BJ)": 69.7, "ωB97M-V in C-PCM": 43.6}, {"member": "NH₃", "ωB97M-V": 38.9, "PBE0-D3(BJ)": 36.9, "r²SCAN-D4": 31.2, "LC-ωPBE-D3(BJ)": 44.5, "ωB97M-V in C-PCM": 26.2}, {"member": "water, helped by NH₃", "ωB97M-V": 22.5, "PBE0-D3(BJ)": 19.8, "r²SCAN-D4": 11.2, "LC-ωPBE-D3(BJ)": 28.3, "ωB97M-V in C-PCM": 8.7}, {"member": "NH₂OH, by its O", "ωB97M-V": 39.4, "PBE0-D3(BJ)": 36.1, "r²SCAN-D4": 30.0, "LC-ωPBE-D3(BJ)": 43.7, "ωB97M-V in C-PCM": 29.5}, {"member": "HO₂⁻, keeping its O–O bond", "ωB97M-V": 20.9, "PBE0-D3(BJ)": 25.9, "r²SCAN-D4": 15.7, "LC-ωPBE-D3(BJ)": 34.4, "ωB97M-V in C-PCM": 0.6}, {"member": "H₂O₂, keeping its O–O bond", "ωB97M-V": 54.6, "PBE0-D3(BJ)": 53.8, "r²SCAN-D4": 42.3, "LC-ωPBE-D3(BJ)": 63.6, "CCSD(T)": 62.1, "ωB97M-V in C-PCM": 39.6}, {"member": "acetic acid", "ωB97M-V": 19.0, "PBE0-D3(BJ)": 27.4, "r²SCAN-D4": 14.3, "LC-ωPBE-D3(BJ)": 27.5, "ωB97M-V in C-PCM": 14.6}, {"member": "oxalic acid", "ωB97M-V": -13.5, "PBE0-D3(BJ)": -2.6, "r²SCAN-D4": -17.3, "LC-ωPBE-D3(BJ)": -7.7, "ωB97M-V in C-PCM": -12.3}]}, {"quantity": "the free energy of the whole reaction with the neutral reagent, between separate molecules with no explicit water at 25 °C, in kJ/mol", "methods_and_checks": ["Each cluster is a free molecule, whose name gives the bond that breaks after a dash, or as atoms 1 and 2 of its SMILES, and one step's rate isn't a film's etch rate. The functionals' values are def2-TZVPD single points by PySCF 2.15.1, in SMD water unless another continuum is named, on B3LYP-D4's structures, which a learned potential proposed, and with B3LYP-D4's vibrations. Any CCSD(T) is Psi4 1.11's DLPNO, with MP2's correction to the basis limit and ωB97M-V's solvation. The separate reactants are the cluster alone, and the etchant with its waters, each at 1 mol/L but for water, which is pure.", "Against eight measured equilibria, ωB97M-V's net reactions are 28 kJ/mol (109%) too favourable for the four in which HF replaces a borate's OH, and 6 (47%) off on average for the rest.", {"for": ["HF"], "about": "Against the NBS tables (Wagman et al., J. Phys. Chem. Ref. Data 11, Suppl. 2, 1982), ωB97M-V in SMD hydrates a lone HF 14 kJ/mol (43%) too weakly, and a water 4 kJ/mol (16%) too strongly, which by itself makes the side with HF too high."}], "members": [{"member": "water", "note": "The form of [OH][Al]([OH])(<-[OH2])[NH][Al]([OH])([OH])<-[OH2] that is used has NH₂(Al)(Al) and OH(Al) in place of the named form's NH(Al)(Al) and OH₂(Al), since none was found that is clearly lower by ωB97M-V. The form of [NH2][Al]([OH])([OH])<-[OH2] that is used has NH₃(Al) and OH(Al) in place of the named form's NH₂(Al) and OH₂(Al), since none was found that is clearly lower by ωB97M-V.", "ωB97M-V": -35.7, "PBE0-D3(BJ)": -27.0, "r²SCAN-D4": -31.2, "LC-ωPBE-D3(BJ)": -30.0, "ωB97M-V in C-PCM": -29.7}, {"member": "HF", "note": "The form of [OH][Al]([OH])(<-[OH2])[NH][Al]([OH])([OH])<-[OH2] that is used has NH₂(Al)(Al) and OH(Al) in place of the named form's NH(Al)(Al) and OH₂(Al), since none was found that is clearly lower by ωB97M-V. The form of [NH2][Al]([OH])([OH])<-[OH2] that is used has NH₃(Al) and OH(Al) in place of the named form's NH₂(Al) and OH₂(Al), since none was found that is clearly lower by ωB97M-V.", "ωB97M-V": -92.0, "PBE0-D3(BJ)": -82.6, "r²SCAN-D4": -89.3, "LC-ωPBE-D3(BJ)": -86.6, "CCSD(T)": -95.7, "ωB97M-V in C-PCM": -84.1}, {"member": "H₃PO₄", "note": "The form of [OH][Al]([OH])(<-[OH2])[NH][Al]([OH])([OH])<-[OH2] that is used has NH₂(Al)(Al) and OH(Al) in place of the named form's NH(Al)(Al) and OH₂(Al), since none was found that is clearly lower by ωB97M-V. The form of [NH2][Al]([OH])([OH])<-[OH2] that is used has NH₃(Al) and OH(Al) in place of the named form's NH₂(Al) and OH₂(Al), since none was found that is clearly lower by ωB97M-V.", "ωB97M-V": -73.1, "PBE0-D3(BJ)": -68.0, "r²SCAN-D4": -70.6, "LC-ωPBE-D3(BJ)": -70.5, "CCSD(T)": -77.5, "ωB97M-V in C-PCM": -72.9}, {"member": "H₂SO₄", "note": "The form of [OH][Al]([OH])(<-[OH2])[NH][Al]([OH])([OH])<-[OH2] that is used has NH₂(Al)(Al) and OH(Al) in place of the named form's NH(Al)(Al) and OH₂(Al), since none was found that is clearly lower by ωB97M-V. The form of O=S(=O)(O)[O][Al]([OH])([OH])<-[OH2] that is used has O(S) and OH₂(Al) in place of the named form's OH(Al) and OH(S), since none was found that is clearly lower by ωB97M-V. The form of [NH2][Al]([OH])([OH])<-[OH2] that is used has NH₃(Al) and OH(Al) in place of the named form's NH₂(Al) and OH₂(Al), since none was found that is clearly lower by ωB97M-V.", "ωB97M-V": -90.0, "PBE0-D3(BJ)": -85.0, "r²SCAN-D4": -85.4, "LC-ωPBE-D3(BJ)": -89.8, "CCSD(T)": -93.6, "ωB97M-V in C-PCM": -64.2}, {"member": "HCl", "note": "The form of [OH][Al]([OH])(<-[OH2])[NH][Al]([OH])([OH])<-[OH2] that is used has NH₂(Al)(Al) and OH(Al) in place of the named form's NH(Al)(Al) and OH₂(Al), since none was found that is clearly lower by ωB97M-V. The form of [NH2][Al]([OH])([OH])<-[OH2] that is used has NH₃(Al) and OH(Al) in place of the named form's NH₂(Al) and OH₂(Al), since none was found that is clearly lower by ωB97M-V.", "ωB97M-V": -73.2, "PBE0-D3(BJ)": -68.8, "r²SCAN-D4": -68.9, "LC-ωPBE-D3(BJ)": -69.3, "CCSD(T)": -76.2, "ωB97M-V in C-PCM": -64.3}, {"member": "HBr", "note": "The form of [OH][Al]([OH])(<-[OH2])[NH][Al]([OH])([OH])<-[OH2] that is used has NH₂(Al)(Al) and OH(Al) in place of the named form's NH(Al)(Al) and OH₂(Al), since none was found that is clearly lower by ωB97M-V. The form of [NH2][Al]([OH])([OH])<-[OH2] that is used has NH₃(Al) and OH(Al) in place of the named form's NH₂(Al) and OH₂(Al), since none was found that is clearly lower by ωB97M-V.", "ωB97M-V": -72.3, "PBE0-D3(BJ)": -69.1, "r²SCAN-D4": -67.1, "LC-ωPBE-D3(BJ)": -69.3, "CCSD(T)": -75.1, "ωB97M-V in C-PCM": -63.2}, {"member": "NH₃", "note": "The form of [OH][Al]([OH])(<-[OH2])[NH][Al]([OH])([OH])<-[OH2] that is used has NH₂(Al)(Al) and OH(Al) in place of the named form's NH(Al)(Al) and OH₂(Al), since none was found that is clearly lower by ωB97M-V. The form of [NH2][Al]([OH])([OH])<-[OH2] that is used has NH₃(Al) and OH(Al) in place of the named form's NH₂(Al) and OH₂(Al), since none was found that is clearly lower by ωB97M-V.", "ωB97M-V": -60.7, "PBE0-D3(BJ)": -56.4, "r²SCAN-D4": -57.5, "LC-ωPBE-D3(BJ)": -60.5, "CCSD(T)": -63.9, "ωB97M-V in C-PCM": -54.9}, {"member": "NH₂OH, by its O", "note": "The form of [OH][Al]([OH])(<-[OH2])[NH][Al]([OH])([OH])<-[OH2] that is used has NH₂(Al)(Al) and OH(Al) in place of the named form's NH(Al)(Al) and OH₂(Al), since none was found that is clearly lower by ωB97M-V. The form of N[O][Al]([OH])([OH])<-[OH2] that is used has NH₃(O) and OH(Al) in place of the named form's NH₂(O) and OH₂(Al), since none was found that is clearly lower by ωB97M-V. The form of [NH2][Al]([OH])([OH])<-[OH2] that is used has NH₃(Al) and OH(Al) in place of the named form's NH₂(Al) and OH₂(Al), since none was found that is clearly lower by ωB97M-V.", "ωB97M-V": -58.2, "PBE0-D3(BJ)": -54.7, "r²SCAN-D4": -58.4, "LC-ωPBE-D3(BJ)": -57.4, "CCSD(T)": -60.1, "ωB97M-V in C-PCM": -57.5}, {"member": "H₂O₂, keeping its O–O bond", "note": "The form of [OH][Al]([OH])(<-[OH2])[NH][Al]([OH])([OH])<-[OH2] that is used has NH₂(Al)(Al) and OH(Al) in place of the named form's NH(Al)(Al) and OH₂(Al), since none was found that is clearly lower by ωB97M-V. The form of [NH2][Al]([OH])([OH])<-[OH2] that is used has NH₃(Al) and OH(Al) in place of the named form's NH₂(Al) and OH₂(Al), since none was found that is clearly lower by ωB97M-V.", "ωB97M-V": -21.0, "PBE0-D3(BJ)": -11.0, "r²SCAN-D4": -17.9, "LC-ωPBE-D3(BJ)": -13.4, "CCSD(T)": -24.6, "ωB97M-V in C-PCM": -14.1}, {"member": "acetic acid", "note": "The form of [OH][Al]([OH])(<-[OH2])[NH][Al]([OH])([OH])<-[OH2] that is used has NH₂(Al)(Al) and OH(Al) in place of the named form's NH(Al)(Al) and OH₂(Al), since none was found that is clearly lower by ωB97M-V. The form of [NH2][Al]([OH])([OH])<-[OH2] that is used has NH₃(Al) and OH(Al) in place of the named form's NH₂(Al) and OH₂(Al), since none was found that is clearly lower by ωB97M-V.", "ωB97M-V": -44.5, "PBE0-D3(BJ)": -40.1, "r²SCAN-D4": -44.0, "LC-ωPBE-D3(BJ)": -40.6, "CCSD(T)": -45.8, "ωB97M-V in C-PCM": -44.2}, {"member": "oxalic acid", "note": "The form of [OH][Al]([OH])(<-[OH2])[NH][Al]([OH])([OH])<-[OH2] that is used has NH₂(Al)(Al) and OH(Al) in place of the named form's NH(Al)(Al) and OH₂(Al), since none was found that is clearly lower by ωB97M-V. The form of [NH2][Al]([OH])([OH])<-[OH2] that is used has NH₃(Al) and OH(Al) in place of the named form's NH₂(Al) and OH₂(Al), since none was found that is clearly lower by ωB97M-V.", "ωB97M-V": -56.6, "PBE0-D3(BJ)": -53.0, "r²SCAN-D4": -55.8, "LC-ωPBE-D3(BJ)": -53.4, "CCSD(T)": -56.1, "ωB97M-V in C-PCM": -55.6}]}]}